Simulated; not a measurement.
{"formula": "La2YAl2", "space_group": "P4/mbm", "property": "plasma frequency and Fermi velocity", "method": {"name": "r²SCAN", "program": "The DFT code and BoltzTraP2 26.3.1", "known_error": "In our tests on 28 metals, its plasma frequencies missed the measured ones by 13% in the median and were mostly too high, most of all in the magnets Fe and FeSn, at 1.7 and 2.6 times the measured."}, "notes": ["BoltzTraP2 interpolated the bands from 190 irreducible k-points. The sums over the Fermi surface are at 300 K, without spin–orbit coupling. The plasma frequency is Drude's, unscreened. All electrons are taken to have one mean free path λ, which isn't calculated. Correlations that make electrons heavier are left out."], "structure": {"cell": {"a": 8.015, "c": 4.734}, "sites": [["La", "4g", 0.1734, 0.6734, 0], ["Y", "2b", 0, 0, 0.5], ["Al", "4h", 0.3821, 0.8821, 0.5]], "relaxed_in": "r²SCAN", "starting_structure": "a calculated one from the Alexandria database"}, "values": {"plasma_frequency_eV": 2.54, "rms_fermi_velocity_1e5_m_per_s": 2.66, "resistivity_times_mean_free_path_1e-16_ohm_m2": 21.7, "lowest_plasma_frequency_eV": 2.48, "highest_plasma_frequency_eV": 2.67, "resistivity_times_mean_free_path_along_best_axis_1e-16_ohm_m2": 20.4, "resistivity_times_mean_free_path_along_worst_axis_1e-16_ohm_m2": 22.4}, "ground_state": {"method": "r²SCAN", "program": "dft", "energy_above_hull_meV_per_atom": 61, "magnetic_order": "none"}, "notes_on_the_results": {"notes": ["The plasma frequency is 2.48 eV in the ab plane and 2.67 along c, with a root mean square of 2.54. On their own k-mesh, these sums have 1.07 states per eV and atom at the Fermi level.", "The resistivity times λ is 22.4 × 10⁻¹⁶ Ω m² in the ab plane and 20.4 along c, with a harmonic mean of 21.7.", "The remaining notes are on the crystal's structure and ground state.", "Another structure of this formula, one from Alexandria in space group Immm, lies 18 meV per atom below the crystal."]}, "run_times": {"this_property": ["r²SCAN single point with band energies (10 atoms, 160 k-points, bands at 36 k-points): 13 s on 4 vCPUs (Intel Xeon).", "r²SCAN single point with band energies, 4 runs (10 atoms, 160 k-points): from 9 s (bands at 190 k-points) to 20 s (bands at 320 k-points) on 16 vCPUs (Intel Xeon), summing to 53 s.", "BoltzTraP2, band interpolation and Boltzmann transport, 3 runs (10 atoms, 8 bands): from 3 s (36 irreducible k-points) to 4 s (80 irreducible k-points) on 4 vCPUs (Intel Xeon), summing to 10 s.", "Together these used 16 vCPU-minutes."]}}